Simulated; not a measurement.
{"formula": "Ni6ZnSb", "space_group": "P-6m2", "property": "Bader charges", "method": {"name": "r²SCAN, with Bader's analysis of the density", "program": "our DFT code", "known_error": "In our tests on over 100 crystals, our DFT code's and VASP's mean charges of an element differed by 0.01 e in the median, and by about 0.3 e at most, in perchlorates, where our DFT code's match a calculation with all the electrons."}, "notes": ["A Bader charge is not an oxidation state: in a salt it's usually smaller, and in an alloy it also counts how the atoms share the space.", "Our own script averages the atoms' charges, and gives any maximum of the density on a bond between two like atoms of a non-metal or metalloid to those atoms.", "Electrons between the atoms, as in an electride, count as an atom's unless the density has a maximum there.", "The values leave out spin–orbit coupling."], "caution": "The crystal's structure or ground state is in some doubt; see the notes after the results.", "values": {"mean_charges_e": {"Ni": -0.11, "Zn": 0.33, "Sb": 0.34}, "mean_basin_volumes_Å3": {"Ni": 11.3, "Zn": 11.1, "Sb": 15.8}}, "structure": {"cell": {"a": 5.14, "c": 4.123}, "sites": [["Ni", "3j", 0.5075, 0.4925, 0], ["Ni", "3k", 0.8315, 0.1685, 0.5], ["Zn", "1a", 0, 0, 0], ["Sb", "1d", "1/3", "2/3", 0.5]], "relaxed_in": "r²SCAN", "starting_structure": "a calculated one from the Open Quantum Materials Database"}, "ground_state": {"method": "r²SCAN", "program": "our DFT code", "energy_above_hull_meV_per_atom": 24, "magnetic_order": "antiferromagnetic", "kind_of_order_is_decided_in_this_method": false}, "notes_on_the_results": {"notes": ["The remaining notes are on the crystal's structure and ground state.", "The magnetic order is undecided, since the lowest states are too close to rank with confidence. DFT often gives a metal weak moments that the real one lacks, so this one's may not be real."]}, "run_times": {"this_property": ["Our DFT code, r²SCAN single point with Bader charges (16 atoms, 600 k-points, spin-polarised): 1.7 min on 16 vCPUs (AMD EPYC)."]}}